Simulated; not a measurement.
{"formula": "Na2CeCl6", "space_group": "R-3", "property": "spin–orbit splittings at the band edges", "method": {"name": "r²SCAN with spin–orbit coupling", "program": "dft", "known_error": "In our tests on 11 semiconductors with no atom heavier than tellurium, r²SCAN's split-off energies were typically 5% under the measured ones (in Carrier and Wei, arXiv:cond-mat/0403409), while its gaps are usually too narrow, and its spin splittings have had only one test against measurement (Sakano et al., arXiv:1205.3005)."}, "notes": ["The bands, and so the gap, were made self-consistent with spin–orbit coupling, with no atom moved.", "The crystal has an inversion, which with time reversal keeps every level twofold, so no band's spins are split.", "Coordinates of k are in the reciprocal axes of the conventional cell.", "The remaining notes are on the crystal's structure and ground state.", "The gap of a halide in r²SCAN+rVV10 is typically 25 to 35% too narrow, by our tests."], "values": {"r²SCAN_gap_without_the_coupling_eV": 1.94, "r²SCAN_gap_with_the_coupling_eV": 1.86, "valence_top_at": "near k = (0.38, −0.26, 0.42)", "conduction_bottom_at": "zone-boundary point k = (0, 0, 1.5)", "valence_spin_splitting_meV": 0, "valence_spin_splitting_coefficient_α_eV_Å": 0, "conduction_spin_splitting_meV": 0, "conduction_spin_splitting_coefficient_α_eV_Å": 0}, "structure": {"cell": {"a": 6.984, "c": 17.393}, "sites": [["Na", "6c", 0, 0, 0.3304], ["Ce", "3a", 0, 0, 0], ["Cl", "18f", 0.0059, 0.3188, 0.0826]], "relaxed_in": "r²SCAN+rVV10", "starting_structure": "a calculated one, made by putting other elements into a structure from the Materials Project or the Crystallography Open Database and relaxing it with the learned potential PET-OMat"}, "ground_state": {"method": "r²SCAN+rVV10", "program": "dft", "energy_above_hull_meV_per_atom": 13, "magnetic_order": "none"}, "notes_on_the_results": {"notes": ["Without the coupling, neither edge is a threefold level that lies clear of the other bands, so no split-off energy is given.", "The remaining notes are on the crystal's structure and ground state.", "Another structure of this formula, one from Alexandria in space group P4_2/mnm, lies 7 meV per atom below the crystal."]}, "run_times": {"this_property": ["r²SCAN single point, 2 runs (9 atoms): 8 s (50 k-points) and 11 s (162 k-points) on 4 vCPUs (Intel Xeon).", "r²SCAN single point with band energies, 3 runs (9 atoms, 50 k-points): from 9 s (bands at 20 k-points) to 12 s (bands at 40 k-points) on 4 vCPUs (Intel Xeon), summing to 30 s.", "r²SCAN+SOC single point with band energies (9 atoms, 50 k-points, with a search for the band edges over many further k-points): 17 s on 16 vCPUs (Intel Xeon).", "Together these used 7.8 vCPU-minutes."]}}